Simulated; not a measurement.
{"formula": "RbGd2CuS4", "space_group": "Cmcm", "property": "electronic permittivity and Born charges", "method": {"name": "HSE06 perturbation theory, with the ions held, on the structure from r²SCAN, in its magnetic order", "program": "dft", "known_error": "In our tests of HSE06 on 15 magnetic insulators, beside four in which it gave no value or didn't finish, the electronic permittivity was typically 6% from the measured one, and no crystal's mean error was much over 10%, except in two compounds of Eu, whose values were 20 and 51% too high."}, "notes": ["The indices and the reflectance, at normal incidence, hold well below the gap and above the vibrations, and the polarisability is by Clausius and Mossotti's relation. A single permittivity is a mean over directions, and the single index and the reflectance follow from the mean electronic permittivity. The principal indices are listed lowest first, and the birefringence is their spread.", "Tensors have x along a and y in the plane of a and b, and a Born tensor is that of the atom at its site's listed position, with a row for each direction of the field. An element's sites are numbered in the structure's order.", "The structure's stability wasn't tested in HSE06.", "The remaining notes are on the crystal's structure and ground state.", "The gap in r²SCAN is typically 20 to 30% too narrow, by our tests.", "r²SCAN can choose the wrong magnetic order, or give one to a crystal that really has none."], "caution": "Some of these results are doubtful; see the notes after them.", "values": {"electronic_permittivity": 5.42, "refractive_index": 2.33, "principal_refractive_indices": [2.22, 2.364, 2.397], "birefringence": 0.178, "reflectance_below_the_gap": 0.159, "electronic_polarisability_Å3_per_formula_unit": 27.3, "electronic_permittivity_tensor": [[5.59, 0, 0], [0, 4.93, 0], [0, 0, 5.75]], "born_charges_e": [{"site": "Rb", "mean": 1.27, "tensor": [[1.1, 0, 0], [0, 1.54, 0], [0, 0, 1.18]]}, {"site": "Gd", "mean": 3.96, "tensor": [[4.21, 0, 0], [0, 3.47, 0.01], [0, 0.32, 4.18]]}, {"site": "Cu", "mean": 0.46, "tensor": [[0.61, 0, 0], [0, 0.41, 0], [0, 0, 0.35]]}, {"site": "S1", "mean": -2.75, "tensor": [[-3.49, 0, 0], [0, -3.1, 0.91], [0, 0.82, -1.67]]}, {"site": "S2", "mean": -2.21, "tensor": [[-1.7, 0, 0], [0, -1.41, 0], [0, 0, -3.5]]}, {"site": "S3", "mean": -2.34, "tensor": [[-2.48, 0, 0], [0, -2.19, 0.37], [0, 0.55, -2.36]]}]}, "structure": {"cell": {"a": 4.009, "b": 13.836, "c": 13.821}, "sites": [["Rb", "4c", 0, 0.1062, 0.25], ["Gd", "8f", 0, 0.3656, 0.0613], ["Cu", "4c", 0, 0.8339, 0.25], ["S", "4a", 0, 0, 0], ["S", "4c", 0, 0.423, 0.25], ["S", "8f", 0, 0.2601, 0.6103]], "relaxed_in": "r²SCAN", "starting_structure": "a measured one from the Crystallography Open Database"}, "ground_state": {"method": "r²SCAN", "program": "dft", "energy_above_hull_meV_per_atom": 0, "magnetic_order": "antiferromagnetic"}, "notes_on_the_results": {"notes": ["Those differ slightly, which adds to the error of any difference between the runs, and can by itself fail a check.", "The field's first k-mesh was too coarse, so HSE06's response is from a finer one.", "Where the gap without exact exchange is narrow or closed, as it is here, HSE06's electronic permittivity can be far off."]}, "run_times": {"this_property": ["HSE06 single point (16 atoms, 24 k-points, spin-polarised): 80 s on 16 vCPUs (AMD EPYC).", "HSE06 DFPT permittivity and Born charges with their ground state (16 atoms, 24 k-points, spin-polarised): 44 min on 32 vCPUs (AMD EPYC).", "PBEsol single point, 2 runs (16 atoms, spin-polarised): 26 s (24 k-points) and 48 s (96 k-points) on 4 vCPUs (AMD EPYC).", "PBEsol single point with band energies, 3 runs (16 atoms, 96 k-points, spin-polarised): from 21 s (bands at 9 k-points) to 29 s (bands at 24 k-points) on 16 vCPUs (AMD EPYC), summing to 79 s.", "HSE06 DFPT permittivity and Born charges with their ground state (16 atoms, 96 k-points, further k-points of its own for the field's response, spin-polarised): 37 min on 32 vCPUs (AMD EPYC).", "Together these used 44 vCPU-hours."]}}